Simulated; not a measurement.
{"formula": "Rb2SnBr6", "space_group": "Fm-3m", "property": "the gap in a hybrid made for molecules, with unscreened exchange at long range", "method": {"name": "a long-range corrected hybrid, starting from the crystal as relaxed in r²SCAN+rVV10", "program": "dft", "settings": {"hybrid": "LC-wPBE"}, "run_in": "LC-ωPBE", "as_run": ["The DFT code calculated the crystal as relaxed in r²SCAN+rVV10, with no atom moved, in LC-ωPBE, which has no exact exchange at short range and 100% at long range, on PBE."], "in_general": "CAM-B3LYP (Yanai et al., 2004) and LC-ωPBE (Vydrov and Scuseria, 2006) lack a crystal's screening. Spin–orbit coupling and zero-point motion are left out. Allowing for those, in our tests CAM-B3LYP's gaps were 1 to 3 eV too wide in semiconductors and main-group oxides, and LC-ωPBE's 4 to 5, reaching 5 and 7 with partly filled d shells. CAM-B3LYP was within about 1 eV in alkali halides and alkaline-earth fluorides. The DFT code gives the levels and the moments. Our own scripts find the band edges, taking levels between the k-mesh's points from a like hybrid of shorter range."}, "notes": ["The DFT code calculated the crystal as relaxed in r²SCAN+rVV10, with no atom moved, in LC-ωPBE, which has no exact exchange at short range and 100% at long range, on PBE."], "values": {"band_gap_by_LC-ωPBE_in_eV": 7.18}, "structure": {"cell": {"a": 10.588}, "sites": [["Rb", "8c", 0.25, 0.25, 0.25], ["Sn", "4a", 0, 0, 0], ["Br", "24e", 0.2468, 0, 0]], "relaxed_in": "r²SCAN+rVV10", "starting_structure": "a calculated one from the Materials Project"}, "notes_on_the_results": {"notes": ["Band gap (LC-ωPBE): 7.18 eV, direct, at Γ. r²SCAN+rVV10's own gap is 1.55 eV, and direct."]}, "run_times": {"this_calculation": ["LC-ωPBE single point (9 atoms, 3×3×3 k-mesh): 15 s on 16 vCPUs (AMD EPYC).", "The DFT code, double-range-separated hybrid single point with band energies (9 atoms, 3×3×3 k-mesh, bands at 3 k-points): 42 s on 16 vCPUs (Intel Xeon).", "Together these used 15 vCPU-minutes."]}}